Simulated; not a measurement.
{"formula": "TaSb2", "space_group": "C2/m", "property": "surface energy and work function", "of": {"face": "(1 0 -1)", "termination": "Sb, with Sb at 0.72 Å and Ta at 1.31 Å beneath it as cut"}, "method": {"name": "r²SCAN on a slab", "program": "dft", "known_error": "In our r²SCAN tests, work functions were 0.2 eV too low on average and up to 0.7 (37 faces of 16 crystals), and five elements' mean surface energies within 21% of measurement; compounds' are untested."}, "notes": ["The surface stress is rough: in our test on one face of a metal, it went from 0.8 to 1.9 N/m with the mesh and the thickness.", "The cut breaks 11.5 Ta–Sb (2.90 to 3.00 Å) and 5.8 Sb–Sb (3.05 Å) bonds per nm², for the two new faces together.", "The slab is bare and stoichiometric. A learned potential (PET-OMat) chose its cut and starting positions, from which r²SCAN relaxed it. A reconstruction may have been missed, and no other thickness was tried.", "The values leave out spin–orbit coupling."], "values": {"surface_energy_J_per_m2": 0.89, "work_function_eV": 4.86, "tensile_surface_stress_averaged_over_directions_N_per_m": 1.9, "outer_atoms_move_out_from_slab_middle_A": {"Sb": -0.07}}, "structure": {"cell": {"a": 10.271, "b": 3.69, "c": 8.356, "beta": 120.48}, "sites": [["Ta", "4i", 0.151, 0, 0.1893], ["Sb", "4i", 0.1483, 0, 0.5347], ["Sb", "4i", 0.4048, 0, 0.11]], "relaxed_in": "r²SCAN", "starting_structure": "a calculated one from the Materials Project", "slab": {"atoms": 24, "thickness_A": 15.7, "surface_cell": {"a": 3.69, "b": 9.39, "gamma": 90.0}}}, "ground_state": {"method": "r²SCAN", "program": "dft", "energy_above_hull_meV_per_atom": 0, "magnetic_order": "none"}, "run_times": {"this_property": ["The learned potential PET-OMat, first guess at the structure, which DFT may not use (6 atoms): 10 s on 4 vCPUs (AMD EPYC).", "The learned potential PET-OMat, screening and relaxations of candidate slabs, 3 runs (at most 112 atoms): from 18 s (1 face) to 76 s (13 faces) on 16 vCPUs, summing to 2.0 min.", "r²SCAN relaxation in a fixed cell, 3 runs (cell with vacuum, 5 steps): from 22 s (12 atoms, 100 k-points) to 33 s (24 atoms, 40 k-points) on 16 vCPUs (AMD EPYC), summing to 83 s.", "r²SCAN single point, 6 runs: from 17 s (12 atoms, 225 k-points, cell with vacuum) to 43 s (18 atoms, 120 k-points, cell with vacuum) on 16 vCPUs (AMD EPYC), summing to 2.8 min.", "Together these used 1.7 vCPU-hours.", "These runs were for 3 cuts of its faces together."]}}